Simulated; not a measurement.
{"fragment": "(CH3)3CNH", "formula": "C4H10N", "face": "Mo(321)", "about": "Part of a network of reactions for the thermal atomic layer deposition of Mo on itself. The slab was cut from the crystal at rev-vdW-DF2's lattice (a = 3.149 Å), and is 8.2 Å thick, with its lowest 45% of atoms held. It has narrow (110) terraces, between close-packed steps. In rev-vdW-DF2's tests of this slab with Cl, CO and an adatom, a finer k-mesh than the energies' moved an energy of adsorption by up to 0.02 eV (0.9%), a wider cell (where the site was the same) by 0.010 eV (0.5%), and more held layers by 0.007 eV (0.4%), where the percentages are of those energies' mean size.", "method": "Plane-wave PAW DFT. rev-vdW-DF2 made the structures and vibrations, from starts that learned potentials proposed, and r²SCAN+rVV10, optB88-vdW and RPBE are single points on those structures. optB88-vdW is close kin to rev-vdW-DF2, so their agreement shows little, and RPBE has no dispersion, so it binds large fragments too weakly. A star marks what is adsorbed. Each fragment is alone in its cell on a clean face, where a film that grows is crowded and rough. Energies are electronic, with no zero-point energy unless they say so. The slab is Mo66, with its lowest 30 atoms held, in a cell of 1.11 nm² by 27.5 Å, with a dipole correction. Its k-mesh is 2×2 shifted for structures and 3×3 for energies, which are extrapolated from a Gaussian smearing of 0.2 eV. Each energy had a search for lower electronic states. rev-vdW-DF2's also tested for a magnet, and the other methods have spin only where it found one. Free molecules and solids were relaxed in rev-vdW-DF2 too, in cells and meshes of their own, and each method has one cutoff for them and the slab. Atoms count as bonded within 1.22 times the sum of their covalent radii plus 0.1 Å, and hollows of different stacking aren't told apart. Wavenumbers are with the slab held still, so by the reduced mass the stretch of a bond to one of its atoms is too low, by up to about half where that atom is much the lighter.", "search": "The learned potential PET-MAD relaxed 112 starts, which were made by docking it at random sites. It then tried 96 changes to the lowest. Another learned potential relaxed 144 more starts. DFT relaxed 4 of the proposed structures.", "known_errors": ["Against 9 binding energies of H, O and small molecules on Ru, Rh and Ir, derived from measurements, the mean absolute error was 0.33 eV (29% of the mean size) in rev-vdW-DF2, 0.49 (43%) in r²SCAN+rVV10, 0.33 (29%) in optB88-vdW and 0.29 (25%) in RPBE. In rev-vdW-DF2, all of them were too strong. RPBE's error is mostly that of NH₃ and two alkanes, which it binds too weakly or not at all. In rev-vdW-DF2, 7 differences between them of over 0.2 eV (0.61 on average) were 25% off, and 100% had the right sign. So rev-vdW-DF2 missed our pass mark (0.2 eV and 25%, with differences under 50% off and 85% right in sign). Trends between faces are barely tested. No measured case had a halogen, a precursor or a large ligand, or was on Mo or a compound.", "A random 75 early fragments were searched again, about three times as hard and from another seed. In rev-vdW-DF2 that found a state over 0.1 eV lower (3% of a mean formation energy) in 6 of them, by at most 0.8 eV. The larger ones among them had had about 50 to 65 starts on PET-MAD, where later ones have 112."], "first_starts_that_became_something_else_on_PET-MAD": {"cyclo[C(CH3)2CH2NH]* + H*": 2}, "formation_energy_eV": {"reaction": "4 CH4(g) + NH3(g) → (CH3)3CNH* + 4.5 H2(g)", "rev-vdW-DF2": 0.61, "r²SCAN+rVV10": 0.75, "optB88-vdW": 0.53, "RPBE": 2.21, "range": "1.68 eV, 164% of their mean size (0.22 eV without RPBE)", "signs": "agree"}, "in_rev-vdW-DF2": {"bonded": "N to 2 Mo", "bonds_to_the_slab_Å": {"N14–Mo(s)": [2.15, 2.16]}, "own_bonds_Å": {"C1–C5": 1.53, "C5–C6": 1.53, "C5–C10": 1.53, "C5–N14": 1.5}, "bader_charge_e": -0.52, "bader_charges_e": {"C1": 0.02, "C5": 0.33, "C6": 0.01, "C10": 0.02, "N14": -1.16}, "work_function_eV": {"clean": 4.45, "with_it": 3.91}, "d_band_centre_of_the_bonded_atoms_when_clean_eV": -0.15, "largest_move_of_a_slab_atom_Å": 0.1, "wavenumbers_cm-1": "31 41 52 150 200 218 235 286 292 359 362 446 507 532 709 748 881 896 914 930 998 1014 1138 1167 1205 1300 1342 1345 1373 1413 1416 1423 1440 1449 1451 2891 2917 2928 2956 2984 2995 2999 3003 3010 3269", "poses_and_their_eV_above_it_on_the_structures_mesh": [["N to 2 Mo", 0.0], ["N to 2 Mo", 0.07]], "structure_Å": "C1 0.00 0.00 3.71; H2 0.63 0.90 3.83; H3 -0.87 0.28 3.09; H4 -0.36 -0.31 4.70; C5 0.79 -1.13 3.03; C6 -0.12 -2.34 2.82; H7 -0.99 -2.09 2.19; H8 0.42 -3.17 2.34; H9 -0.51 -2.70 3.79; C10 1.99 -1.52 3.89; H11 2.57 -2.33 3.40; H12 1.67 -1.88 4.88; H13 2.67 -0.66 4.04; N14 1.29 -0.64 1.71; H15 1.98 0.10 1.90; Mo(s) 0.08 0.13 0.09; Mo(s) 2.07 -1.80 0.07"}, "run_times": ["a search for a fragment's poses with the learned potential PET-MAD (81 atoms): 513 s on 16 vCPUs (AMD EPYC).", "relaxations with a learned potential, and not DFT (81 atoms): 27 s on one shared H100.", "rev-vdW-DF2 relaxation of a slab, 5 runs (66 to 81 atoms): 29 to 1,367 s each on 16 vCPUs (AMD EPYC, Intel Xeon).", "rev-vdW-DF2 single point on a slab, with a search for lower electronic states, 3 runs (66 to 81 atoms): 27 to 1,416 s each on 16 vCPUs (AMD EPYC, Intel Xeon).", "r²SCAN+rVV10 single point on a slab, with a search for lower electronic states, 2 runs (66 to 81 atoms): 185 to 204 s each on 16 vCPUs (AMD EPYC).", "optB88-vdW single point on a slab, with a search for lower electronic states, 2 runs (66 to 81 atoms): 40 to 263 s each on 16 vCPUs (AMD EPYC, Intel Xeon).", "RPBE single point on a slab, with a search for lower electronic states, 2 runs (66 to 81 atoms): 35 to 60 s each on 16 vCPUs (AMD EPYC).", "rev-vdW-DF2 force constants of an adsorbate by finite differences in the DFT code, 3 runs (81 atoms): 611 to 1,137 s each on 16 vCPUs (AMD EPYC, Intel Xeon)."]}